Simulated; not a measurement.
{"material": "A free film of polar orthorhombic (Pca2₁) ZrO2 with (010) faces, 6 layers of cations thick, in a 2×1 cell, at its crystal's own lattice, bare, doped with 1 × (1 La for Zr and 1 interstitial H) in the cell", "series": ["A free film of ZrO2, 6 layers of cations thick, with 4 in each, at its crystal's own lattice, doped with 1 × (1 La for Zr and 1 interstitial H) in the cell. What changes is the phase and its face.", "A free film of a compound in the phase polar orthorhombic (Pca2₁) with (010) faces, 6 layers of cations thick, in a 2×1 cell, at its crystal's own lattice, bare, doped with 1 × (1 La for the host's cation and 1 interstitial H) in the cell. What changes is the compound.", "A free film of polar orthorhombic (Pca2₁) ZrO2 with (010) faces, 6 layers of cations thick, in a 2×1 cell, at its crystal's own lattice, bare, doped with 1 × (a dopant's neutral group) in the cell. What changes is the dopant."], "method": "Plane-wave PAW DFT in VASP 6.6.1, with static nuclei and a 600 eV cutoff, on a neutral periodic film of Zr23LaO48H with 14 Å of vacuum and a dipole correction. It was cut from the crystal's r²SCAN+rVV10 structure (indexed on a cell of 5.273, 5.062 and 5.085 Å at 90.0°, 90.0° and 90.0°), with a face of 10.169 × 5.273 Å at 90.0°. Energies are on a 1×2 k-mesh that is shifted off Γ. Levels are on a 1×2 one with Γ, which can miss a band's edge, and so are HSE06's energies, as differences from r²SCAN+rVV10's. One-shot HSE06 is HSE06's energy and levels on r²SCAN+rVV10's orbitals, without self-consistency. There is no vibrational energy, substrate or electrode. The cell has 24 cation sites, 4 in each layer, so the dopants aren't dilute. At each depth the learned potential PET-MAD, with an electrostatic term of ours, searched their sites and surroundings, from the undoped film's r²SCAN+rVV10 structure. The dopants stay in the named layers of cations, or for an anion beside them, and anything that only balances their charge may lie about a layer further. The middle is only 2 layers under a face's, so it isn't the bulk. It is both central layers, which dopants may share, so the sign of the vacuum's step there can depend on which the search took. r²SCAN+rVV10 relaxed the lowest few, with every atom free and steps from PET-MAD, and the other functionals' values are single points on the lowest that keeps the phase, or failing that the lowest. For the solution energy the undoped film takes up 1 cation of hexagonal La2O3 and 0.5 H2O and gives off 1 cation of monoclinic ZrO2, with molecules as free ones at 0 K. By our own mark, a doped film keeps its phase if the bonds of the half of its cations that lie furthest from the dopants are, as vectors, within 0.16 Å of the undoped film's on average.", "known_errors": ["r²SCAN+rVV10's segregation energies, against 4 estimated from annealed surfaces (Y in ZrO2 and Al2O3, Ca in MgO and Mg in Al2O3): 143% off on average (our mark is 50%), and 3 are too large in size; 4 of 4 have the right sign. This missed our marks. Their trends across dopants, and the solution energies, are unchecked.", "The crystals' ionisation energies in HSE06, one-shot or self-consistent, against 9 from photoemission on oxides and GaN: 7% off on average (our mark is 10%), and 3 are too large in size; the changes between them are 71% off (mark 50%), and 24 of 27 go the right way. This missed our marks.", "A search with twice the effort, from another seed, found a lower form, by over 0.05 eV a cell, in 3 of 35 of the dopants' depths that keep their phase. The largest gain was 1.05 eV a cell, or 70% of their mean solution energy.", "In PBEsol, Quantum ESPRESSO's energies for each area differ from VASP's by 1.1% on average, in 82 of our bare films.", "On average over the 319 of our bare ZrO2 films that had both, one-shot HSE06 differs from self-consistent HSE06 by 0.2% in the energy for each area, +0.05 eV (+0.6%) in the ionisation energy and +0.12 eV (+2.4%) in the gap.", "A dopant's own empty level may be further off. One-shot gaps are wider than self-consistent ones by 10% in TiO2, 32% in CeO2, and within 5% of them in our other compounds that had both.", "A doped film often has several nearly tied forms, and which is lowest can change the vacuum's step by 1 eV, or as much as its whole size."], "doubts": ["Some of these results are doubtful; see the notes after them."], "thickness_at_the_crystal's_density_nm": 1.52, "segregation_energy_eV_per_La": {"about": "The film's energy with the dopants there, over that with them in its middle.", "in the top layer": {"r²SCAN+rVV10": -1.565, "r²SCAN": -1.549, "PBEsol": -1.274, "LDA": -1.3, "one-shot HSE06": -1.597, "methods_agree_on_the_sign": "yes"}, "in the second layer": {"r²SCAN+rVV10": -0.404, "r²SCAN": -0.438, "PBEsol": -0.419, "LDA": -0.409, "one-shot HSE06": -0.593, "methods_agree_on_the_sign": "yes"}}, "about_the_edges": "Against the vacuum beside each face. The film's own edges are its last filled and first empty levels, wherever in the film they lie.", "the_undoped_film's_own_edges_eV": {"r²SCAN+rVV10": {"top": {"ionisation_energy": 7.99, "electron_affinity": 3.94}, "bottom": {"ionisation_energy": 7.99, "electron_affinity": 3.94}, "gap": 4.05}, "one-shot HSE06": {"top": {"ionisation_energy": 8.76, "electron_affinity": 3.5}, "bottom": {"ionisation_energy": 8.76, "electron_affinity": 3.5}, "gap": 5.26}}, "about_the_sites": "Coordinations are Hoppe's effective ones, with their weighted bond lengths, and charges are Bader's.", "with_the_dopants": {"in the top layer": {"search": "PET-MAD relaxed 576 starts, of which 1 left the phase, and r²SCAN+rVV10 relaxed 3. Of PET-MAD's starts, 4 came from the forms that like dopants or hosts take. The others ended +0.00 and +0.06 eV from this one.", "r²SCAN+rVV10_change_in_the_bonds_far_from_them_A": 0.01, "that_change_in_each_layer_from_the_top_A": [0.29, 0.21, 0.08, 0.02, 0.01, 0.0], "solution_energy_eV_per_La": {"r²SCAN+rVV10": -2.185, "r²SCAN": -2.045, "PBEsol": -1.868, "LDA": -2.209, "one-shot HSE06": -1.929, "methods_agree_on_the_sign": "yes"}, "change_from_the_undoped_film_in_the_top's_vacuum_over_the_bottom's_eV": {"r²SCAN+rVV10": -1.68, "r²SCAN": -1.68, "PBEsol": -1.6, "LDA": -1.64}, "the_film's_own_edges_eV": {"r²SCAN+rVV10": {"top": {"ionisation_energy": 6.32, "electron_affinity": 2.31}, "bottom": {"ionisation_energy": 8.0, "electron_affinity": 3.99}, "gap": 4.01}, "one-shot HSE06": {"top": {"ionisation_energy": 7.08, "electron_affinity": 1.88}, "bottom": {"ionisation_energy": 8.77, "electron_affinity": 3.56}, "gap": 5.21}}, "r²SCAN+rVV10_sites": [{"what": "La", "depth_under_the_top_layer_A": -0.5, "coordination": 5.0, "bond_A": 2.386, "bader_charge_e": 2.18}, {"what": "H", "depth_under_the_top_layer_A": -2.32, "distances_to_those_before_A": [3.23]}]}, "in the second layer": {"search": "PET-MAD relaxed 664 starts, of which 4 left the phase, and r²SCAN+rVV10 relaxed 2. Of PET-MAD's starts, 3 came from the forms that like dopants or hosts take. The others ended +0.25 eV from this one.", "r²SCAN+rVV10_change_in_the_bonds_far_from_them_A": 0.02, "that_change_in_each_layer_from_the_top_A": [0.18, 0.18, 0.09, 0.03, 0.01, 0.01], "solution_energy_eV_per_La": {"r²SCAN+rVV10": -1.024, "r²SCAN": -0.934, "PBEsol": -1.013, "LDA": -1.317, "one-shot HSE06": -0.926, "methods_agree_on_the_sign": "yes"}, "change_from_the_undoped_film_in_the_top's_vacuum_over_the_bottom's_eV": {"r²SCAN+rVV10": -0.07, "r²SCAN": -0.07, "PBEsol": -0.06, "LDA": -0.06}, "the_film's_own_edges_eV": {"r²SCAN+rVV10": {"top": {"ionisation_energy": 7.92, "electron_affinity": 3.94}, "bottom": {"ionisation_energy": 7.99, "electron_affinity": 4.01}, "gap": 3.98}, "one-shot HSE06": {"top": {"ionisation_energy": 8.69, "electron_affinity": 3.49}, "bottom": {"ionisation_energy": 8.76, "electron_affinity": 3.56}, "gap": 5.2}}, "r²SCAN+rVV10_sites": [{"what": "La", "depth_under_the_top_layer_A": 2.5, "coordination": 6.8, "bond_A": 2.44, "bader_charge_e": 2.17}, {"what": "H", "depth_under_the_top_layer_A": 0.56, "distances_to_those_before_A": [3.06]}]}, "in the middle": {"search": "PET-MAD relaxed 763 starts, of which 22 left the phase, and r²SCAN+rVV10 relaxed 3. Of PET-MAD's starts, 6 came from the forms that like dopants or hosts take. The others ended -0.21 (out of the phase) and +0.10 eV from this one.", "r²SCAN+rVV10_change_in_the_bonds_far_from_them_A": 0.11, "that_change_in_each_layer_from_the_top_A": [0.05, 0.07, 0.12, 0.29, 0.47, 0.24], "solution_energy_eV_per_La": {"r²SCAN+rVV10": -0.62, "r²SCAN": -0.496, "PBEsol": -0.594, "LDA": -0.909, "one-shot HSE06": -0.333, "methods_agree_on_the_sign": "yes"}, "change_from_the_undoped_film_in_the_top's_vacuum_over_the_bottom's_eV": {"r²SCAN+rVV10": -0.41, "r²SCAN": -0.41, "PBEsol": -0.38, "LDA": -0.38}, "the_film's_own_edges_eV": {"r²SCAN+rVV10": {"top": {"ionisation_energy": 7.63, "electron_affinity": 3.96}, "bottom": {"ionisation_energy": 8.05, "electron_affinity": 4.38}, "gap": 3.67}, "one-shot HSE06": {"top": {"ionisation_energy": 8.4, "electron_affinity": 3.53}, "bottom": {"ionisation_energy": 8.82, "electron_affinity": 3.95}, "gap": 4.87}}, "r²SCAN+rVV10_sites": [{"what": "La", "depth_under_the_top_layer_A": 7.78, "coordination": 7.5, "bond_A": 2.444, "bader_charge_e": 2.16}, {"what": "H", "depth_under_the_top_layer_A": 4.71, "distances_to_those_before_A": [4.6]}]}}, "r²SCAN+rVV10_structure_with_the_dopants_in_the_top_layer": {"cell_A": [[10.169, 0.0, 0.0], [0.0, 5.273, 0.0], [0.0, 0.0, 30.2]], "fractional_positions": {"H": "0.1676 0.3584 0.7677", "O": "0.1963 0.3298 0.7378; 0.4982 0.3859 0.7331; 0.0075 0.7576 0.7221; 0.7173 0.7933 0.7205; 0.7527 0.2434 0.6609; 0.0013 0.2160 0.6583; 0.2416 0.7702 0.6535; 0.2521 0.2832 0.6530; 0.5018 0.2219 0.6519; 0.4993 0.7308 0.6497; 0.7494 0.7246 0.6370; 0.9930 0.7255 0.6368; 0.0525 0.3467 0.5778; 0.8015 0.1076 0.5777; 0.3085 0.1246 0.5777; 0.5589 0.3535 0.5767; 0.2976 0.6286 0.5576; 0.5489 0.8423 0.5561; 0.0598 0.8602 0.5526; 0.8106 0.6089 0.5511; 0.2506 0.2570 0.4888; 0.4998 0.2170 0.4886; 0.7496 0.2486 0.4882; 0.0001 0.2167 0.4870; 0.2517 0.7484 0.4768; 0.4992 0.7180 0.4766; 0.0003 0.7102 0.4754; 0.7492 0.7550 0.4745; 0.3091 0.1098 0.4120; 0.5596 0.3624 0.4101; 0.7911 0.1236 0.4085; 0.0345 0.2997 0.4033; 0.0657 0.8156 0.3912; 0.5466 0.8463 0.3865; 0.8071 0.6150 0.3860; 0.3016 0.6061 0.3846; 0.4954 0.2428 0.3265; 0.2478 0.2196 0.3261; 0.7523 0.8646 0.3173; 0.9898 0.7132 0.3150; 0.9952 0.2174 0.3149; 0.4991 0.7387 0.3035; 0.2438 0.7402 0.3029; 0.7294 0.3695 0.2942; 0.2133 0.2800 0.2436; 0.4911 0.2670 0.2388; 0.9936 0.8318 0.2334; 0.7118 0.8413 0.2323", "La": "0.3781 0.0566 0.7074", "Zr": "0.6213 0.5120 0.6891; 0.8690 0.9186 0.6839; 0.1120 0.5244 0.6836; 0.3825 0.4727 0.6120; 0.6193 0.0088 0.6111; 0.1342 0.0175 0.6107; 0.8694 0.4387 0.6083; 0.1235 0.5162 0.5222; 0.3739 0.9558 0.5216; 0.8760 0.9508 0.5206; 0.6250 0.5137 0.5200; 0.1306 0.0124 0.4455; 0.8696 0.4525 0.4428; 0.6194 0.0190 0.4418; 0.3790 0.4544 0.4410; 0.9053 0.9772 0.3606; 0.3702 0.9408 0.3531; 0.1167 0.4966 0.3512; 0.6308 0.5432 0.3508; 0.3643 0.4248 0.2790; 0.6136 0.0600 0.2739; 0.1152 0.0074 0.2732; 0.8447 0.6586 0.2655"}}, "notes_on_the_results": {"doubts": ["The film with the dopants in the middle is only metastable. Another, in which the bonds far from them change by 0.28 Å, lies 0.21 eV a cell lower in r²SCAN+rVV10. No barrier towards the lower film was calculated, so this one may only rest on a shoulder on the way there.", "With the host's own atoms put back, the film with the dopants in the middle relaxes in PET-MAD to 0.33 eV over the undoped film, so its values probably include a lasting rearrangement of the host.", "The undoped film may have such a lower form too, whether or not its own record has found one, so this doesn't show that the dopants cause it."]}, "run_times": ["a crystal's r²SCAN+rVV10 relaxation in VASP, with steps from PET-MAD, 10 runs (12 to 24 atoms): 274 to 1,537 s each on 16 vCPUs (AMD EPYC, Intel Xeon).", "a search of the faces with the learned potential PET-MAD, 4 runs (36 to 72 atoms): 146 to 364 s each on 16 vCPUs (AMD EPYC, Intel Xeon).", "a film's r²SCAN+rVV10 relaxation in VASP, with steps from PET-MAD, 13 runs (36 to 73 atoms): 512 to 1,999 s each on 16 vCPUs (AMD EPYC, Intel Xeon).", "a crystal's r²SCAN+rVV10 relaxation in VASP, with steps from PET-MAD, 3 runs (5 to 12 atoms): 330 to 461 s each on 8 vCPUs (AMD EPYC, Intel Xeon).", "a search of the dopants' sites with the learned potential PET-MAD, 12 runs (73 atoms): 227 to 473 s each on 32 vCPUs (AMD EPYC, Intel Xeon).", "a search of the dopants' sites with the learned potential PET-MAD, 7 runs (73 atoms): 32 to 78 s each on 8 vCPUs (AMD EPYC, Intel Xeon).", "a film's single points in VASP, in r²SCAN+rVV10, r²SCAN, PBEsol and the LDA, with Bader's charges by critic2, 4 runs (72 to 73 atoms): 1,592 to 2,485 s each on 16 vCPUs (AMD EPYC).", "a film's one-shot HSE06 single point in VASP, after one in r²SCAN+rVV10, 4 runs (72 to 73 atoms): 1,283 to 1,483 s each on 16 vCPUs (AMD EPYC).", "a crystal's single points in VASP, in r²SCAN+rVV10, r²SCAN, PBEsol and the LDA, with Bader's charges by critic2, 2 runs (5 to 24 atoms): 186 to 332 s each on 8 vCPUs (AMD EPYC).", "a crystal's one-shot HSE06 single point in VASP, after one in r²SCAN+rVV10 (24 atoms): 114 s on 16 vCPUs (Intel Xeon).", "a crystal's one-shot HSE06 single point in VASP, after one in r²SCAN+rVV10, 2 runs (5 to 12 atoms): 155 to 197 s each on 8 vCPUs (AMD EPYC).", "a crystal's single points in VASP, in r²SCAN+rVV10, r²SCAN, PBEsol and the LDA, with Bader's charges by critic2 (12 atoms): 179 s on 16 vCPUs (AMD EPYC).", "a molecule's r²SCAN+rVV10 relaxation in VASP, and its single points in the other functionals (3 atoms): 457 s on 16 vCPUs (AMD EPYC)."]}